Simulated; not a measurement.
{"formula": "Y5In2O", "space_group": "Pnma", "property": "electric field gradients and quadrupole couplings", "method": {"name": "r²SCAN", "program": "dft", "known_error": "In our tests on 74 crystals, none a known magnet or with a U, 83 quadrupole couplings lay typically 10% from the measured ones, but small ones can be far off, and in four salts with nearly degenerate d orbitals Fe's Mössbauer splittings were mostly 1.6 to 3 times too large."}, "notes": ["The gradients are for atoms at rest. Vzz is the tensor's principal value of largest size. A coupling is the size of eQVzz/h, for the isotope's tabulated quadrupole moment Q (Stone, IAEA, INDC(NDS)-0833, 2021). A site's number counts its element's sites in the structure's order.", "Spin–orbit coupling is left out, which can move the gradients at and beside In. In our tests it moved some heavy elements' by next to nothing, and Bi's in Bi₂Se₃ by over half.", "The gradients are those of the magnetic state, whose order, uneven filling of the orbitals or slight distortion can give a site a gradient or an asymmetry that the structure's symmetry forbids. Where it makes a site's atoms differ, the largest is given. An NQR line leaves out the hyperfine field of that order, which would split it."], "caution": "Some of these results are doubtful; see the notes after them.", "structure": {"cell": {"a": 8.686, "b": 6.628, "c": 14.159}, "sites": [["Y", "4a", 0, 0, 0], ["Y", "4c", 0.0526, 0.25, 0.207], ["Y", "4c", 0.2693, 0.25, 0.8752], ["Y", "8d", 0.1309, 0.5037, 0.6001], ["In", "4c", 0.2103, 0.25, 0.4066], ["In", "4c", 0.4322, 0.25, 0.689], ["O", "4c", 0.179, 0.25, 0.0504]], "relaxed_in": "r²SCAN", "starting_structure": "a calculated one from the Alexandria database"}, "values": {"sites": {"Y1": {"Vzz_1e21_V_per_m2": 2.96, "asymmetry": 0.29}, "Y2": {"Vzz_1e21_V_per_m2": -3.41, "asymmetry": 0.59}, "Y3": {"Vzz_1e21_V_per_m2": -4.03, "asymmetry": 0.1}, "Y4": {"Vzz_1e21_V_per_m2": -4.7, "asymmetry": 0.62}, "In1": {"Vzz_1e21_V_per_m2": 10.2, "asymmetry": 0.04, "Vzz_axis": "at 57° to its shortest bond (to Y)", "isotope": "115In", "quadrupole_coupling_size_MHz": 190, "highest_NQR_line_MHz": 31.7}, "In2": {"Vzz_1e21_V_per_m2": 7.29, "asymmetry": 0.42, "Vzz_axis": "at 80° to its shortest bond (to Y)", "isotope": "115In", "quadrupole_coupling_size_MHz": 136, "highest_NQR_line_MHz": 22.4}, "O": {"Vzz_1e21_V_per_m2": 1.33, "asymmetry": 0.31, "isotope": "17O", "quadrupole_coupling_size_MHz": 0.826, "highest_NQR_line_MHz": 0.243}}}, "ground_state": {"method": "r²SCAN", "program": "dft", "energy_above_hull_meV_per_atom": 89, "magnetic_order": "ferromagnetic", "kind_of_order_is_decided_in_this_method": false}, "notes_on_the_results": {"notes": ["By Löwdin's projections, In1's p orbital along the axis of Vzz holds 0.85 electrons, and the two across it 0.94 each on average; In2's p orbital along the axis of Vzz holds 0.90 electrons, and the two across it 0.95 each on average. These counts move charge from anions to cations, so they compare only between sites with like neighbours, and to about 0.03 electron. In our tests an imbalance of under 0.2 electron followed the gradient poorly.", "At Y1, Y2, Y3, Y4 and O, a coarser mesh of k-points may change the gradient by up to a quarter, or by 0.04 × 10²¹ V/m² where it is small.", "The remaining notes are on the crystal's structure and ground state.", "The magnetic order is undecided, since a rougher run with opposed spins, which are slight within the atomic spheres, ended near or below parallel spins and wasn't followed up. DFT often gives a metal weak moments that the real one lacks, so this one's may not be real."]}, "run_times": {"this_property": ["r²SCAN single point with electric field gradients, 2 runs (32 atoms, spin-polarised): 94 s (120 k-points) and 2.5 min (105 k-points) on 16 vCPUs.", "r²SCAN single point (32 atoms, 120 k-points, spin-polarised): 2.4 min on 16 vCPUs (AMD EPYC).", "Together these used 1.7 vCPU-hours."]}}